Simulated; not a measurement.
{"formula": "NaSmS2", "space_group": "R-3m", "property": "lattice thermal conductivity", "of": {"temperature_K": 300}, "method": {"name": "the phonons' Boltzmann equation with three-phonon, four-phonon and isotope scattering, and wave-like tunnelling between branches, on forces from r²SCAN", "program": "Our DFT code, phono3py 4.13 and FourPhonon 1.3, with our own scripts for the force constants", "known_error": "In our test of r²SCAN near 300 K on 44 crystals that are bonded in three dimensions, it lay typically 13% above single crystals' measured values and 50% above polycrystals', and one in ten was off by a factor of 2."}, "notes": ["The crystal is taken as perfectly ordered, and any mixing of its elements on one kind of site, as in a solid solution, would usually lower the conductivity, and greatly if their masses differ widely.", "The conductivity is a mean over directions, for the perfect lattice as it is at 0 K, whether or not that survives to this temperature.", "The force constants were fitted to the forces in 108 randomly displaced supercells, with Born charges found by perturbation theory in our DFT code with r²SCAN.", "The strongest bonds set the cubic forces' share, which says little of a loosely held atom.", "The carriers' medians are weighted by the heat that each mode carries, and that of the free path needn't be the product of the other two. These medians follow whichever modes still carry the heat, so more scattering can raise them.", "The carriers' speed along a direction is only its part that way, and the figures that name no direction are of the mean.", "Branches are counted from the lowest at each wavevector.", "The phonons' mesh has 3,249 wavevectors, and a listed mode's share of the heat is that of all its equivalent wavevectors together. The modes nearest Γ also stand for the longer waves that the mesh misses, so their shares, and those of the lowest frequencies, depend on the mesh.", "Tunnelling between branches is in the conductivity, and is left out of the shares of the heat and of the medians.", "The 4f levels of Sm, which scatter phonons and hold heat in a real crystal, are left out.", "Wavevectors q are in the reciprocal axes of the conventional cell.", "Our tests of these vibrations against measurement had no crystal with a partly filled 4f shell in the core.", "The remaining notes are on the crystal's structure and ground state.", "Sm is calculated as trivalent, with its 4f electrons held in the core, so their moment and levels are left out. Its PAW file is pslibrary's, regenerated with an added f projector that was set by agreement with VASP.", "Sm's empty 4f level may really lie below the conduction band, and narrow the gap.", "The gap in r²SCAN is usually too narrow, unless a real 4f level lies inside it."], "caution": "The crystal's structure or ground state is in some doubt; see the notes after the results.", "structure": {"cell": {"a": 4.063, "c": 19.901}, "sites": [["Na", "3a", 0, 0, 0], ["Sm", "3b", 0, 0, 0.5], ["S", "6c", 0, 0, 0.2443]], "relaxed_in": "r²SCAN", "starting_structure": "a calculated one from the Materials Project"}, "values": {"conductivity_W_per_m_K": 3.6, "conductivity_by_axis_W_per_m_K": {"a": 4.5, "b": 4.5, "c": 1.9}, "isotopically_pure_conductivity_W_per_m_K": 3.7, "conductivity_in_100_nm_grains_W_per_m_K": 2.6, "conductivity_by_axis_within_one_100_nm_grain_W_per_m_K": {"a": 3.5, "b": 3.5, "c": 1.0}, "frequency_below_which_heat_is_carried_in_100_nm_grains_cm-1": {"50%": 76, "90%": 145}, "percent_of_heat_by_the_lowest_three_branches_in_100_nm_grains": 86, "lattice_thermal_diffusivity_mm2_per_s": 2.2, "isochoric_heat_capacity_MJ_per_m3_K": 1.64, "heat_carriers": {"median_free_path_nm": 19, "median_speed_km_per_s": 2.4, "median_lifetime_ps": 7.5, "percent_of_heat_capacity_that_carries_half_the_heat": 2.3}, "heat_carriers_along_the_best_direction": {"median_speed_km_per_s": 1.8, "median_lifetime_ps": 7.1, "percent_of_heat_capacity_that_carries_half_the_heat": 1.8}, "heat_carriers_along_the_worst_direction": {"median_speed_km_per_s": 1.9, "median_lifetime_ps": 25, "percent_of_heat_capacity_that_carries_half_the_heat": 0.09}, "frequency_below_which_heat_is_carried_cm-1": {"50%": 67, "90%": 126}, "percent_of_heat_by_frequency_cm-1": {"0 to 20": 10, "20 to 40": 19, "40 to 60": 15, "60 to 80": 19, "80 to 100": 17, "100 to 120": 10, "120 to 140": 3, "140 to 160": 1, "160 to 180": 1, "180 to 200": 1, "over 200": 5}, "percent_of_heat_by_branch": {"1": 17, "2": 34, "3": 39, "4": 2, "5": 2, "6": 1, "7 to 12": 6}, "modes_that_carry_the_most_heat": [{"branch": 3, "at": "q = (1/19, 0, 0)", "equivalent_wavevectors": 6, "frequency_cm-1": 26, "speed_km_per_s": 5.1, "lifetime_ps": 49, "percent_of_heat": 4.8}, {"branch": 3, "at": "q = (0, 0, 1/3)", "equivalent_wavevectors": 2, "frequency_cm-1": 22, "speed_km_per_s": 3.8, "lifetime_ps": 140, "percent_of_heat": 3.4}, {"branch": 2, "at": "q = (1/19, 0, 1/3)", "equivalent_wavevectors": 6, "frequency_cm-1": 20, "speed_km_per_s": 2.6, "lifetime_ps": 100, "percent_of_heat": 2.8}, {"branch": 1, "at": "q = (1/19, 0, 1/3)", "equivalent_wavevectors": 6, "frequency_cm-1": 20, "speed_km_per_s": 2.6, "lifetime_ps": 100, "percent_of_heat": 2.8}, {"branch": 2, "at": "q = (1/19, 0, 0)", "equivalent_wavevectors": 6, "frequency_cm-1": 15, "speed_km_per_s": 3.0, "lifetime_ps": 46, "percent_of_heat": 1.6}, {"branch": 1, "at": "q = (0, 1/19, 1/3)", "equivalent_wavevectors": 6, "frequency_cm-1": 20, "speed_km_per_s": 2.6, "lifetime_ps": 63, "percent_of_heat": 1.6}, {"branch": 3, "at": "q = (0, 1/19, 1/3)", "equivalent_wavevectors": 6, "frequency_cm-1": 32, "speed_km_per_s": 4.2, "lifetime_ps": 23, "percent_of_heat": 1.5}, {"branch": 2, "at": "q = (2/19, 0, 1/3)", "equivalent_wavevectors": 6, "frequency_cm-1": 31, "speed_km_per_s": 2.6, "lifetime_ps": 64, "percent_of_heat": 1.2}], "heat_capacity_weighted_anharmonic_linewidth_percent_of_frequency": 2.4, "cubic_forces_at_classical_thermal_displacements_percent_of_harmonic": 20, "four_phonon_percent_of_heat_carrying_phonons_scattering": 10, "tunnelling_percent_of_conductivity": 2}, "ground_state": {"method": "r²SCAN", "program": "our DFT code", "energy_above_hull_meV_per_atom": 0, "magnetic_order_without_4f_moments": "none"}, "notes_on_the_results": {"notes": ["The conductivity would be 13% higher without four-phonon scattering, and 1% lower in the relaxation-time approximation.", "Our own correction for the longest sound waves, which phono3py's mesh samples poorly, gives 8% of the conductivity.", "The grains' walls are taken to scatter every phonon. The conductivity in grains includes 0.08 W/(m K) of tunnelling, which was calculated again with the walls' scattering added to the modes' widths. The values by axis within one grain include tunnelling.", "By the fitted force constants, the lowest optical mode at Γ is 117 cm⁻¹, moving the atoms mostly perpendicular to c, with 76% of its kinetic energy on Na and 21% on Sm; and the lowest mode of the waves that double the cell, at q = (0, 0, 3/2), is 41 cm⁻¹, moving the atoms mostly perpendicular to c, with 78% of its kinetic energy on Sm and 22% on S. A mode can be low because its atoms are heavy, so these shares needn't show which atom is held most loosely.", "A separate calculation of its harmonic spectrum, by frozen waves, found no imaginary mode at its own wavevectors.", "The remaining notes are on the crystal's structure and ground state.", "Learned potentials relaxed some other structures of this formula and put them higher, and DFT didn't calculate them, so one may still be lower."]}, "run_times": {"this_property": ["Drawing of randomly displaced supercells: 1 s on 4 vCPUs (Intel Xeon).", "Our DFT code, r²SCAN single point, 16 runs: from 9 s (32 atoms, 12 k-points) to 17 s (32 atoms, 24 k-points) on 16 vCPUs (AMD EPYC), summing to 3.3 min.", "Our DFT code, r²SCAN single point, 96 runs: from 8 s (16 atoms, 2×2×2 k-mesh) to 26 s (24 atoms, 18 k-points) on 4 vCPUs (AMD EPYC), summing to 27 min.", "Our DFT code, r²SCAN DFPT permittivity and Born charges with their ground state (4 atoms, 108 k-points, 256-point k-mesh for the field's response in a reduced basis, 400-point k-mesh for the sum of the electric susceptibility): 73 s on 4 vCPUs (AMD EPYC).", "phono3py and FourPhonon, phonon Boltzmann transport with three-phonon scattering and randomly sampled four-phonon processes, after a fit of force constants to given forces (4 atoms, 3,249 three-phonon q-points): 2.4 min on 16 vCPUs (AMD EPYC).", "Together these used 3.4 vCPU-hours."]}}